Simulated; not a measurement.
{"material": "amorphous CaMgO₂ on GaN", "family": "amorphous insulators on GaN and silicon carbide", "design": {"channel": "GaN", "host": "Ca", "guest": "Mg", "share": 0.5, "nitrogen": 0}, "what": "one periodic stack of amorphous CaMgO₂ and GaN(0001), with two interfaces", "formula": "Ca32Ga120Mg32H18N120O73", "method": "Quenched from the melt with the learned potential PET-MAD, and partly relaxed in r²SCAN with the channel's inner planes held. The barriers use this stack's line-up, HSE06 edges for the channel, and dielectric-dependent PBE0 edges for the vibrating glass. The channel is two mirrored halves, whose backs are capped with hydrogen and face each other across a gap.", "check_against_measurements": {"summary": "Barriers for holes were compared with 18 photoemission values from three groups, mostly of simple oxides on GaN. A change of insulator within one group's values was 0.63 eV off, against 1.03 eV for predicting no change, but among the metal oxides alone it was hardly better than predicting no change. Barriers for electrons failed the same check (1.6 eV off, no better than no change), and oxynitrides, the interface's own dipole and the other properties are unchecked.", "properties": {"barrier for holes": {"bar": "missed, with an error in a change of 0.63 eV, where 0.5 was allowed and predicting no change gives 1.03", "least_change_taken_as_resolved": "0.65 eV"}}, "failed": {"barrier for electrons": "an error in a change of 1.63 eV, against a bar of 0.50 and 1.60 for predicting no change"}}, "known_limit": "Against 12 measured cases on GaN and SiC, ten of this method's conduction edges were within about 0.8 eV, as often high as low. MgO's was about 3 eV too low, and that of an oxide of Al and Ti 1.5 eV too high. So a change in the barrier for electrons between insulators was no better than predicting none.", "caveats": ["By our own rule, a cell is partly crystallised if its cations' strongest Bragg peak is over half a perfect crystal's. Glassy ones have 0.15 to 0.4 of it, and some lie between.", "The hybrid's gaps of these glasses can miss those of real films by about 2 eV either way. Silica's is 9.9 eV against a measured 8.9 (Afanas'ev and Stesmans, 2000), and MgO's barriers on GaN are 2.3 eV for holes and 0.1 for electrons, against a measured 1.2 and 2.8 (Supardan and colleagues, 2019)."], "against_photoemission": "This very pair wasn't compared. In the check's MgO on GaN, the insulator's conduction edge over the channel's valence edge is 2.91 eV below one group's measured value, and the barrier for holes is 1.12 eV above one group's measured value. This design may miss by another amount.", "quench_ps": 13.8, "partly_crystallised": false, "strongest_bragg_peak_of_the_cations": 0.344, "barriers_ev": {"electrons": 0.181, "holes": 1.939}, "r2scan_gap_at_one_k_point_ev": 1.741, "largest_force_left_ev_angstrom": 0.104, "structure_from_learned_potential": {"lattice_angstrom": [[9.567, 5.524, 0.0], [-9.567, 5.524, 0.0], [0.0, 0.0, 50.519]], "sites_fractional": [["Ga", 0.0062, 0.5074, 0.5554], ["Ga", 0.1771, 0.8362, 0.5553], ["Ga", 0.0088, 0.0039, 0.5562], ["Ga", 0.1718, 0.3368, 0.5578], ["Ga", 0.3426, 0.6703, 0.5574], ["Ga", 0.3409, 0.1703, 0.5555], ["Ga", 0.5061, 0.5, 0.5563], ["Ga", 0.6724, 0.8344, 0.5556], ["Ga", 0.5034, 0.0016, 0.5562], ["Ga", 0.677, 0.3362, 0.5565], ["Ga", 0.8386, 0.6668, 0.5554], ["Ga", 0.8357, 0.1669, 0.5476], ["N", 0.1761, 0.6696, 0.5427], ["N", 0.3387, 0.0032, 0.5421], ["N", 0.1724, 0.1719, 0.5433], ["N", 0.3379, 0.5004, 0.5438], ["N", 0.507, 0.8364, 0.5429], ["N", 0.5089, 0.3357, 0.543], ["N", 0.6719, 0.6674, 0.5428], ["N", 0.8407, 0.0017, 0.5424], ["N", 0.6693, 0.1671, 0.5419], ["N", 0.8392, 0.5032, 0.5419], ["N", 0.0063, 0.8352, 0.5433], ["N", 0.0047, 0.336, 0.5432], ["Ga", 0.1687, 0.6677, 0.5043], ["Ga", 0.3337, 0.0004, 0.504], ["Ga", 0.1677, 0.1678, 0.5046], ["Ga", 0.3342, 0.5004, 0.5049], ["Ga", 0.5003, 0.8334, 0.5045], ["Ga", 0.5011, 0.3339, 0.5045], ["Ga", 0.667, 0.666, 0.5043], ["Ga", 0.834, 0.9978, 0.5032], ["Ga", 0.6644, 0.1666, 0.5032], ["Ga", 0.8337, 0.5004, 0.504], ["Ga", 0.0009, 0.8331, 0.5045], ["Ga", 0.0032, 0.3361, 0.5036], ["N", 0.0, 0.5, 0.4913], ["N", 0.1667, 0.8333, 0.4913], ["N", 0.0, 0.0, 0.4913], ["N", 0.1667, 0.3333, 0.4913], ["N", 0.3333, 0.6667, 0.4913], ["N", 0.3333, 0.1667, 0.4913], ["N", 0.5, 0.5, 0.4913], ["N", 0.6667, 0.8333, 0.4913], ["N", 0.5, 0.0, 0.4913], ["N", 0.6667, 0.3333, 0.4913], ["N", 0.8333, 0.6667, 0.4913], ["N", 0.8333, 0.1667, 0.4913], ["Ga", 0.0, 0.5, 0.4526], ["Ga", 0.1667, 0.8333, 0.4526], ["Ga", 0.0, 0.0, 0.4526], ["Ga", 0.1667, 0.3333, 0.4526], ["Ga", 0.3333, 0.6667, 0.4526], ["Ga", 0.3333, 0.1667, 0.4526], ["Ga", 0.5, 0.5, 0.4526], ["Ga", 0.6667, 0.8333, 0.4526], ["Ga", 0.5, 0.0, 0.4526], ["Ga", 0.6667, 0.3333, 0.4526], ["Ga", 0.8333, 0.6667, 0.4526], ["Ga", 0.8333, 0.1667, 0.4526], ["N", 0.1667, 0.6667, 0.4399], ["N", 0.3333, 1.0, 0.4399], ["N", 0.1667, 0.1667, 0.4399], ["N", 0.3333, 0.5, 0.4399], ["N", 0.5, 0.8333, 0.4399], ["N", 0.5, 0.3333, 0.4399], ["N", 0.6667, 0.6667, 0.4399], ["N", 0.8333, 1.0, 0.4399], ["N", 0.6667, 0.1667, 0.4399], ["N", 0.8333, 0.5, 0.4399], ["N", 0.0, 0.8333, 0.4399], ["N", 1.0, 0.3333, 0.4399], ["Ga", 0.1667, 0.6667, 0.4012], ["Ga", 0.3333, 1.0, 0.4012], ["Ga", 0.1667, 0.1667, 0.4012], ["Ga", 0.3333, 0.5, 0.4012], ["Ga", 0.5, 0.8333, 0.4012], ["Ga", 0.5, 0.3333, 0.4012], ["Ga", 0.6667, 0.6667, 0.4012], ["Ga", 0.8333, 1.0, 0.4012], ["Ga", 0.6667, 0.1667, 0.4012], ["Ga", 0.8333, 0.5, 0.4012], ["Ga", 0.0, 0.8333, 0.4012], ["Ga", 1.0, 0.3333, 0.4012], ["N", 0.0, 0.5, 0.3885], ["N", 0.1667, 0.8333, 0.3885], ["N", 0.0, 0.0, 0.3885], ["N", 0.1667, 0.3333, 0.3885], ["N", 0.3333, 0.6667, 0.3885], ["N", 0.3333, 0.1667, 0.3885], ["N", 0.5, 0.5, 0.3885], ["N", 0.6667, 0.8333, 0.3885], ["N", 0.5, 0.0, 0.3885], ["N", 0.6667, 0.3333, 0.3885], ["N", 0.8333, 0.6667, 0.3885], ["N", 0.8333, 0.1667, 0.3885], ["Ga", 0.0, 0.5, 0.3497], ["Ga", 0.1667, 0.8333, 0.3497], ["Ga", 0.0, 0.0, 0.3497], ["Ga", 0.1667, 0.3333, 0.3497], ["Ga", 0.3333, 0.6667, 0.3497], ["Ga", 0.3333, 0.1667, 0.3497], ["Ga", 0.5, 0.5, 0.3497], ["Ga", 0.6667, 0.8333, 0.3497], ["Ga", 0.5, 0.0, 0.3497], ["Ga", 0.6667, 0.3333, 0.3497], ["Ga", 0.8333, 0.6667, 0.3497], ["Ga", 0.8333, 0.1667, 0.3497], ["N", 0.1667, 0.6667, 0.3371], ["N", 0.3333, 1.0, 0.3371], ["N", 0.1667, 0.1667, 0.3371], ["N", 0.3333, 0.5, 0.3371], ["N", 0.5, 0.8333, 0.3371], ["N", 0.5, 0.3333, 0.3371], ["N", 0.6667, 0.6667, 0.3371], ["N", 0.8333, 1.0, 0.3371], ["N", 0.6667, 0.1667, 0.3371], ["N", 0.8333, 0.5, 0.3371], ["N", 0.0, 0.8333, 0.3371], ["N", 1.0, 0.3333, 0.3371], ["H", 0.3333, 1.0, 0.3169], ["H", 0.1667, 0.1667, 0.3169], ["H", 0.3333, 0.5, 0.3169], ["H", 0.5, 0.8333, 0.3169], ["H", 0.6667, 0.6667, 0.3169], ["H", 0.6667, 0.1667, 0.3169], ["H", 0.8333, 0.5, 0.3169], ["H", 0.0, 0.8333, 0.3169], ["H", 1.0, 0.3333, 0.3169], ["Ga", 0.9995, 0.5031, 0.9988], ["Ga", 0.1684, 0.8322, 0.9998], ["Ga", 0.9992, 0.001, 0.9998], ["Ga", 0.169, 0.3323, 0.9991], ["Ga", 0.335, 0.6642, 0.9995], ["Ga", 0.3335, 0.1658, 0.0009], ["Ga", 0.5014, 0.4969, 0.0003], ["Ga", 0.6675, 0.832, 0.9999], ["Ga", 0.4986, 0.9983, 0.0006], ["Ga", 0.6656, 0.3303, 0.0007], ["Ga", 0.8314, 0.6648, 0.9997], ["Ga", 0.8295, 0.1624, 0.9999], ["N", 0.1678, 0.6647, 0.0124], ["N", 0.3323, 0.9985, 0.0133], ["N", 0.1661, 0.1662, 0.0129], ["N", 0.3341, 0.4981, 0.0126], ["N", 0.5, 0.8312, 0.0126], ["N", 0.5002, 0.3314, 0.0135], ["N", 0.6663, 0.6654, 0.0129], ["N", 0.8325, 0.9983, 0.0131], ["N", 0.6655, 0.1645, 0.0134], ["N", 0.8332, 0.4991, 0.0126], ["N", 0.9999, 0.8324, 0.0119], ["N", 0.9999, 0.3338, 0.011], ["Ga", 0.1669, 0.6663, 0.051], ["Ga", 0.3333, 0.9998, 0.0515], ["Ga", 0.1665, 0.1667, 0.0513], ["Ga", 0.3334, 0.4998, 0.0511], ["Ga", 0.5001, 0.8329, 0.0512], ["Ga", 0.5001, 0.3332, 0.0517], ["Ga", 0.6668, 0.6666, 0.0513], ["Ga", 0.8333, 0.9998, 0.0514], ["Ga", 0.6666, 0.1663, 0.0516], ["Ga", 0.8336, 0.5001, 0.0512], ["Ga", 0.0001, 0.8333, 0.0509], ["Ga", 0.0002, 0.3337, 0.0505], ["N", 0.0, 0.5, 0.0641], ["N", 0.1667, 0.8333, 0.0641], ["N", 0.0, 0.0, 0.0641], ["N", 0.1667, 0.3333, 0.0641], ["N", 0.3333, 0.6667, 0.0641], ["N", 0.3333, 0.1667, 0.0641], ["N", 0.5, 0.5, 0.0641], ["N", 0.6667, 0.8333, 0.0641], ["N", 0.5, 0.0, 0.0641], ["N", 0.6667, 0.3333, 0.0641], ["N", 0.8333, 0.6667, 0.0641], ["N", 0.8333, 0.1667, 0.0641], ["Ga", 0.0, 0.5, 0.1028], ["Ga", 0.1667, 0.8333, 0.1028], ["Ga", 0.0, 0.0, 0.1028], ["Ga", 0.1667, 0.3333, 0.1028], ["Ga", 0.3333, 0.6667, 0.1028], ["Ga", 0.3333, 0.1667, 0.1028], ["Ga", 0.5, 0.5, 0.1028], ["Ga", 0.6667, 0.8333, 0.1028], ["Ga", 0.5, 0.0, 0.1028], ["Ga", 0.6667, 0.3333, 0.1028], ["Ga", 0.8333, 0.6667, 0.1028], ["Ga", 0.8333, 0.1667, 0.1028], ["N", 0.1667, 0.6667, 0.1155], ["N", 0.3333, 1.0, 0.1155], ["N", 0.1667, 0.1667, 0.1155], ["N", 0.3333, 0.5, 0.1155], ["N", 0.5, 0.8333, 0.1155], ["N", 0.5, 0.3333, 0.1155], ["N", 0.6667, 0.6667, 0.1155], ["N", 0.8333, 1.0, 0.1155], ["N", 0.6667, 0.1667, 0.1155], ["N", 0.8333, 0.5, 0.1155], ["N", 0.0, 0.8333, 0.1155], ["N", 1.0, 0.3333, 0.1155], ["Ga", 0.1667, 0.6667, 0.1542], ["Ga", 0.3333, 1.0, 0.1542], ["Ga", 0.1667, 0.1667, 0.1542], ["Ga", 0.3333, 0.5, 0.1542], ["Ga", 0.5, 0.8333, 0.1542], ["Ga", 0.5, 0.3333, 0.1542], ["Ga", 0.6667, 0.6667, 0.1542], ["Ga", 0.8333, 1.0, 0.1542], ["Ga", 0.6667, 0.1667, 0.1542], ["Ga", 0.8333, 0.5, 0.1542], ["Ga", 0.0, 0.8333, 0.1542], ["Ga", 1.0, 0.3333, 0.1542], ["N", 0.0, 0.5, 0.1669], ["N", 0.1667, 0.8333, 0.1669], ["N", 0.0, 0.0, 0.1669], ["N", 0.1667, 0.3333, 0.1669], ["N", 0.3333, 0.6667, 0.1669], ["N", 0.3333, 0.1667, 0.1669], ["N", 0.5, 0.5, 0.1669], ["N", 0.6667, 0.8333, 0.1669], ["N", 0.5, 0.0, 0.1669], ["N", 0.6667, 0.3333, 0.1669], ["N", 0.8333, 0.6667, 0.1669], ["N", 0.8333, 0.1667, 0.1669], ["Ga", 0.0, 0.5, 0.2056], ["Ga", 0.1667, 0.8333, 0.2056], ["Ga", 0.0, 0.0, 0.2056], ["Ga", 0.1667, 0.3333, 0.2056], ["Ga", 0.3333, 0.6667, 0.2056], ["Ga", 0.3333, 0.1667, 0.2056], ["Ga", 0.5, 0.5, 0.2056], ["Ga", 0.6667, 0.8333, 0.2056], ["Ga", 0.5, 0.0, 0.2056], ["Ga", 0.6667, 0.3333, 0.2056], ["Ga", 0.8333, 0.6667, 0.2056], ["Ga", 0.8333, 0.1667, 0.2056], ["N", 0.1667, 0.6667, 0.2183], ["N", 0.3333, 1.0, 0.2183], ["N", 0.1667, 0.1667, 0.2183], ["N", 0.3333, 0.5, 0.2183], ["N", 0.5, 0.8333, 0.2183], ["N", 0.5, 0.3333, 0.2183], ["N", 0.6667, 0.6667, 0.2183], ["N", 0.8333, 1.0, 0.2183], ["N", 0.6667, 0.1667, 0.2183], ["N", 0.8333, 0.5, 0.2183], ["N", 0.0, 0.8333, 0.2183], ["N", 1.0, 0.3333, 0.2183], ["H", 0.3333, 1.0, 0.2385], ["H", 0.1667, 0.1667, 0.2385], ["H", 0.3333, 0.5, 0.2385], ["H", 0.5, 0.8333, 0.2385], ["H", 0.6667, 0.6667, 0.2385], ["H", 0.6667, 0.1667, 0.2385], ["H", 0.8333, 0.5, 0.2385], ["H", 0.0, 0.8333, 0.2385], ["H", 1.0, 0.3333, 0.2385], ["O", 0.6311, 0.5322, 0.8124], ["Mg", 0.5071, 0.839, 0.9468], ["O", 0.7829, 0.1014, 0.6318], ["Ca", 0.3321, 0.076, 0.7247], ["Ca", 0.3411, 0.6809, 0.7303], ["O", 0.3406, 0.6601, 0.9625], ["Mg", 0.1964, 0.8634, 0.8963], ["O", 0.1133, 0.5336, 0.7417], ["O", 0.7125, 0.5081, 0.7546], ["O", 0.1655, 0.5151, 0.912], ["Mg", 0.6564, 0.6594, 0.9462], ["Ca", 0.9494, 0.3087, 0.6134], ["O", 0.8457, 0.6682, 0.5929], ["O", 0.3499, 0.1731, 0.5915], ["Mg", 0.4806, 0.161, 0.847], ["Ca", 0.5182, 0.7229, 0.6732], ["Mg", 0.3351, 0.0048, 0.9466], ["O", 0.7285, 0.4654, 0.6423], ["Mg", 0.7587, 0.6281, 0.784], ["O", 0.8133, 0.1495, 0.9636], ["Mg", 0.6589, 0.0132, 0.7964], ["O", 0.8105, 0.4202, 0.8579], ["O", 0.1813, 0.3333, 0.9623], ["Mg", 0.491, 0.0071, 0.8998], ["Mg", 0.3509, 0.4944, 0.9453], ["Mg", 0.8108, 0.4878, 0.9465], ["Ca", 0.1969, 0.2068, 0.8264], ["O", 0.2964, 0.4172, 0.811], ["Mg", 0.1428, 0.0063, 0.6622], ["O", 0.9228, 0.5801, 0.6933], ["Mg", 0.0184, 0.8327, 0.6046], ["Mg", 0.4712, 0.1456, 0.7918], ["Mg", 0.8486, 0.5037, 0.6105], ["O", 0.0084, 0.5143, 0.591], ["Mg", 0.3464, 0.0123, 0.6079], ["Ca", 0.6482, 0.8145, 0.8895], ["O", 0.8149, 0.0148, 0.8675], ["Ca", 0.0006, 0.8352, 0.9423], ["O", 0.0446, 0.1113, 0.6527], ["O", 0.3754, 0.9017, 0.7178], ["O", 0.359, 0.677, 0.5934], ["Ca", 0.8538, 0.1013, 0.6726], ["Mg", 0.4129, 0.231, 0.6712], ["O", 0.6594, 0.957, 0.7607], ["Ca", 0.9924, 0.3309, 0.9439], ["O", 0.3644, 0.3477, 0.6469], ["O", 0.494, 0.9948, 0.9642], ["Mg", 0.8191, 0.6735, 0.8959], ["O", 0.1866, 0.8443, 0.5923], ["O", 0.6806, 0.739, 0.6434], ["O", 0.501, 0.0105, 0.5917], ["O", 0.7935, 0.3014, 0.7315], ["O", 0.5216, 0.3344, 0.869], ["O", 0.0642, 0.2442, 0.7534], ["Mg", 0.4985, 0.3205, 0.9455], ["Ca", 0.6189, 0.0534, 0.7251], ["O", 0.688, 0.499, 0.9165], ["Mg", 0.6544, 0.1581, 0.9459], ["O", 0.425, 0.7082, 0.8659], ["Ca", 0.9201, 0.549, 0.7356], ["Ca", 0.4594, 0.8911, 0.8436], ["O", 0.1797, 0.8314, 0.9634], ["Ca", 0.4672, 0.4122, 0.7803], ["O", 0.0081, 0.706, 0.9013], ["Ca", 0.9773, 0.5033, 0.8892], ["O", 0.4985, 0.6415, 0.9182], ["O", 0.3457, 0.9823, 0.8698], ["O", 0.5747, 0.8236, 0.8137], ["Ca", 0.3529, 0.5045, 0.6169], ["O", 0.6628, 0.3241, 0.9642], ["Ca", 0.1655, 0.327, 0.8942], ["O", 0.8536, 0.0979, 0.8087], ["O", 0.0115, 0.4816, 0.6428], ["O", 0.5061, 0.4897, 0.9638], ["O", 0.8187, 0.6551, 0.9631], ["O", 0.3201, 0.5582, 0.6936], ["Mg", 0.1842, 0.6722, 0.9458], ["O", 0.9922, 0.3142, 0.6909], ["Ca", 0.8324, 0.6685, 0.6632], ["O", 0.9979, 0.0132, 0.9634], ["O", 0.5039, 0.1672, 0.9202], ["Mg", 0.3471, 0.6687, 0.9009], ["Ca", 0.5369, 0.3316, 0.6163], ["Mg", 0.8278, 0.9959, 0.9442], ["Ca", 0.44, 0.9614, 0.6739], ["Ca", 0.1972, 0.4467, 0.7739], ["O", 0.159, 0.3382, 0.5945], ["O", 0.3775, 0.772, 0.6481], ["O", 0.4706, 0.2139, 0.7579], ["O", 0.8393, 0.8457, 0.9129], ["Mg", 0.9718, 0.0207, 0.89], ["O", 0.6291, 0.127, 0.8721], ["Mg", 0.5273, 0.4891, 0.8964], ["Ca", 0.8975, 0.0435, 0.7677], ["O", 0.82, 0.3166, 0.9141], ["O", 0.1827, 0.0068, 0.9193], ["O", 0.6367, 0.9521, 0.6888], ["O", 0.9746, 0.1587, 0.915], ["O", 0.7082, 0.3398, 0.5915], ["Mg", 0.6792, 0.6687, 0.6072], ["Ca", 0.1996, 0.3114, 0.6818], ["Mg", 0.678, 0.4844, 0.847], ["O", 0.6952, 0.8372, 0.5912], ["O", 0.6683, 0.8286, 0.9631], ["O", 0.3444, 0.0673, 0.6456], ["Ca", 0.7974, 0.8957, 0.8283], ["Ca", 0.327, 0.1658, 0.8912], ["Ca", 0.1204, 0.5593, 0.6813], ["O", 0.017, 0.9999, 0.5924], ["O", 0.6747, 0.6388, 0.8682], ["Ca", 0.79, 0.2105, 0.8401], ["O", 0.4366, 0.5988, 0.7637], ["O", 0.541, 0.2211, 0.6988], ["O", 0.998, 0.5214, 0.9615], ["Ca", 0.185, 0.6716, 0.6176], ["O", 0.3483, 0.3458, 0.9168], ["O", 0.3328, 0.8267, 0.9173], ["Ca", 0.4758, 0.5975, 0.8323], ["Ca", 0.8613, 0.9543, 0.6248], ["Mg", 0.6006, 0.7699, 0.7757], ["O", 0.0154, 0.838, 0.6426], ["Mg", 0.7886, 0.1302, 0.897], ["Ca", 0.5564, 0.8862, 0.6158], ["Mg", 0.6309, 0.3287, 0.7343], ["O", 0.5199, 0.5027, 0.593], ["Mg", 0.6615, 0.3104, 0.8928], ["Mg", 0.1731, 0.1606, 0.9463], ["O", 0.2388, 0.13, 0.6925], ["Ca", 0.8068, 0.3726, 0.674], ["Mg", 0.987, 0.3296, 0.7294], ["O", 0.8054, 0.8181, 0.7847], ["O", 0.372, 0.1805, 0.8174], ["Ca", 0.1897, 0.1811, 0.6166], ["O", 0.6425, 0.9832, 0.919], ["O", 0.1384, 0.1522, 0.8683], ["O", 0.3344, 0.1654, 0.9644], ["O", 0.575, 0.0999, 0.8165]]}, "structure_after_r2scan": {"lattice_angstrom": [[9.567, 5.524, 0.0], [-9.567, 5.524, 0.0], [0.0, 0.0, 50.519]], "sites_fractional": [["Ga", 0.0026, 0.5053, 0.5552], ["Ga", 0.1726, 0.835, 0.5555], ["Ga", 0.0051, 0.0031, 0.5562], ["Ga", 0.1683, 0.3366, 0.5577], ["Ga", 0.3399, 0.6698, 0.557], ["Ga", 0.3373, 0.1692, 0.5553], ["Ga", 0.5029, 0.4987, 0.5559], ["Ga", 0.6698, 0.834, 0.5555], ["Ga", 0.4999, 0.0011, 0.5562], ["Ga", 0.6745, 0.3352, 0.5568], ["Ga", 0.835, 0.6647, 0.5558], ["Ga", 0.8334, 0.1663, 0.5474], ["N", 0.173, 0.6692, 0.5429], ["N", 0.3349, 0.0018, 0.5423], ["N", 0.1692, 0.1711, 0.5434], ["N", 0.3354, 0.4999, 0.5437], ["N", 0.5046, 0.8365, 0.5429], ["N", 0.5062, 0.3344, 0.5431], ["N", 0.6694, 0.6666, 0.5429], ["N", 0.8379, 0.0007, 0.5424], ["N", 0.6665, 0.1663, 0.5421], ["N", 0.8359, 0.502, 0.542], ["N", 0.0025, 0.8339, 0.5435], ["N", 0.0023, 0.3352, 0.5429], ["Ga", 0.1684, 0.6678, 0.5044], ["Ga", 0.3332, 0.0002, 0.5041], ["Ga", 0.1673, 0.1678, 0.5047], ["Ga", 0.3338, 0.5003, 0.5049], ["Ga", 0.5, 0.8335, 0.5046], ["Ga", 0.501, 0.3338, 0.5045], ["Ga", 0.6669, 0.6659, 0.5044], ["Ga", 0.8339, 0.9976, 0.5033], ["Ga", 0.6638, 0.1666, 0.5033], ["Ga", 0.8332, 0.5004, 0.5041], ["Ga", 0.0004, 0.8329, 0.5046], ["Ga", 0.0031, 0.3361, 0.5035], ["N", 0.0, 0.5, 0.4913], ["N", 0.1667, 0.8333, 0.4913], ["N", 0.0, 0.0, 0.4913], ["N", 0.1667, 0.3333, 0.4913], ["N", 0.3333, 0.6667, 0.4913], ["N", 0.3333, 0.1667, 0.4913], ["N", 0.5, 0.5, 0.4913], ["N", 0.6667, 0.8333, 0.4913], ["N", 0.5, 0.0, 0.4913], ["N", 0.6667, 0.3333, 0.4913], ["N", 0.8333, 0.6667, 0.4913], ["N", 0.8333, 0.1667, 0.4913], ["Ga", 0.0, 0.5, 0.4526], ["Ga", 0.1667, 0.8333, 0.4526], ["Ga", 0.0, 0.0, 0.4526], ["Ga", 0.1667, 0.3333, 0.4526], ["Ga", 0.3333, 0.6667, 0.4526], ["Ga", 0.3333, 0.1667, 0.4526], ["Ga", 0.5, 0.5, 0.4526], ["Ga", 0.6667, 0.8333, 0.4526], ["Ga", 0.5, 0.0, 0.4526], ["Ga", 0.6667, 0.3333, 0.4526], ["Ga", 0.8333, 0.6667, 0.4526], ["Ga", 0.8333, 0.1667, 0.4526], ["N", 0.1667, 0.6667, 0.4399], ["N", 0.3333, 1.0, 0.4399], ["N", 0.1667, 0.1667, 0.4399], ["N", 0.3333, 0.5, 0.4399], ["N", 0.5, 0.8333, 0.4399], ["N", 0.5, 0.3333, 0.4399], ["N", 0.6667, 0.6667, 0.4399], ["N", 0.8333, 1.0, 0.4399], ["N", 0.6667, 0.1667, 0.4399], ["N", 0.8333, 0.5, 0.4399], ["N", 0.0, 0.8333, 0.4399], ["N", 1.0, 0.3333, 0.4399], ["Ga", 0.1667, 0.6667, 0.4012], ["Ga", 0.3333, 1.0, 0.4012], ["Ga", 0.1667, 0.1667, 0.4012], ["Ga", 0.3333, 0.5, 0.4012], ["Ga", 0.5, 0.8333, 0.4012], ["Ga", 0.5, 0.3333, 0.4012], ["Ga", 0.6667, 0.6667, 0.4012], ["Ga", 0.8333, 1.0, 0.4012], ["Ga", 0.6667, 0.1667, 0.4012], ["Ga", 0.8333, 0.5, 0.4012], ["Ga", 0.0, 0.8333, 0.4012], ["Ga", 1.0, 0.3333, 0.4012], ["N", 0.0, 0.5, 0.3885], ["N", 0.1667, 0.8333, 0.3885], ["N", 0.0, 0.0, 0.3885], ["N", 0.1667, 0.3333, 0.3885], ["N", 0.3333, 0.6667, 0.3885], ["N", 0.3333, 0.1667, 0.3885], ["N", 0.5, 0.5, 0.3885], ["N", 0.6667, 0.8333, 0.3885], ["N", 0.5, 0.0, 0.3885], ["N", 0.6667, 0.3333, 0.3885], ["N", 0.8333, 0.6667, 0.3885], ["N", 0.8333, 0.1667, 0.3885], ["Ga", 0.0, 0.5, 0.3497], ["Ga", 0.1667, 0.8333, 0.3497], ["Ga", 0.0, 0.0, 0.3497], ["Ga", 0.1667, 0.3333, 0.3497], ["Ga", 0.3333, 0.6667, 0.3497], ["Ga", 0.3333, 0.1667, 0.3497], ["Ga", 0.5, 0.5, 0.3497], ["Ga", 0.6667, 0.8333, 0.3497], ["Ga", 0.5, 0.0, 0.3497], ["Ga", 0.6667, 0.3333, 0.3497], ["Ga", 0.8333, 0.6667, 0.3497], ["Ga", 0.8333, 0.1667, 0.3497], ["N", 0.1667, 0.6667, 0.3371], ["N", 0.3333, 1.0, 0.3371], ["N", 0.1667, 0.1667, 0.3371], ["N", 0.3333, 0.5, 0.3371], ["N", 0.5, 0.8333, 0.3371], ["N", 0.5, 0.3333, 0.3371], ["N", 0.6667, 0.6667, 0.3371], ["N", 0.8333, 1.0, 0.3371], ["N", 0.6667, 0.1667, 0.3371], ["N", 0.8333, 0.5, 0.3371], ["N", 0.0, 0.8333, 0.3371], ["N", 1.0, 0.3333, 0.3371], ["H", 0.3333, 1.0, 0.3169], ["H", 0.1667, 0.1667, 0.3169], ["H", 0.3333, 0.5, 0.3169], ["H", 0.5, 0.8333, 0.3169], ["H", 0.6667, 0.6667, 0.3169], ["H", 0.6667, 0.1667, 0.3169], ["H", 0.8333, 0.5, 0.3169], ["H", 0.0, 0.8333, 0.3169], ["H", 1.0, 0.3333, 0.3169], ["Ga", 0.9963, 0.5031, 0.9989], ["Ga", 0.1652, 0.8323, 0.0001], ["Ga", 0.9961, 0.0015, 0.9998], ["Ga", 0.1655, 0.3325, 0.9991], ["Ga", 0.3317, 0.6642, 0.9996], ["Ga", 0.3311, 0.166, 0.0014], ["Ga", 0.4985, 0.4969, 0.0005], ["Ga", 0.6646, 0.8322, 0.9998], ["Ga", 0.4956, 0.9984, 0.0007], ["Ga", 0.6628, 0.3302, 0.0008], ["Ga", 0.8282, 0.6646, 0.9997], ["Ga", 0.826, 0.1621, 0.9998], ["N", 0.165, 0.6648, 0.0123], ["N", 0.3297, 0.9984, 0.0133], ["N", 0.1634, 0.1665, 0.0128], ["N", 0.3314, 0.4983, 0.0125], ["N", 0.4973, 0.8313, 0.0125], ["N", 0.4982, 0.332, 0.0135], ["N", 0.6637, 0.6659, 0.0128], ["N", 0.8297, 0.9985, 0.0129], ["N", 0.6627, 0.1645, 0.0133], ["N", 0.8304, 0.4993, 0.0125], ["N", 0.9968, 0.8328, 0.0118], ["N", 0.9968, 0.3337, 0.0109], ["Ga", 0.1665, 0.6663, 0.0511], ["Ga", 0.333, 0.9997, 0.0516], ["Ga", 0.166, 0.1668, 0.0513], ["Ga", 0.333, 0.4997, 0.0511], ["Ga", 0.4998, 0.833, 0.0512], ["Ga", 0.5, 0.3333, 0.0517], ["Ga", 0.6665, 0.6668, 0.0513], ["Ga", 0.8328, 0.9998, 0.0513], ["Ga", 0.6662, 0.1663, 0.0515], ["Ga", 0.8333, 0.5002, 0.0512], ["Ga", 0.9996, 0.8334, 0.0509], ["Ga", 0.9997, 0.3336, 0.0505], ["N", 0.0, 0.5, 0.0641], ["N", 0.1667, 0.8333, 0.0641], ["N", 0.0, 0.0, 0.0641], ["N", 0.1667, 0.3333, 0.0641], ["N", 0.3333, 0.6667, 0.0641], ["N", 0.3333, 0.1667, 0.0641], ["N", 0.5, 0.5, 0.0641], ["N", 0.6667, 0.8333, 0.0641], ["N", 0.5, 0.0, 0.0641], ["N", 0.6667, 0.3333, 0.0641], ["N", 0.8333, 0.6667, 0.0641], ["N", 0.8333, 0.1667, 0.0641], ["Ga", 0.0, 0.5, 0.1028], ["Ga", 0.1667, 0.8333, 0.1028], ["Ga", 0.0, 0.0, 0.1028], ["Ga", 0.1667, 0.3333, 0.1028], ["Ga", 0.3333, 0.6667, 0.1028], ["Ga", 0.3333, 0.1667, 0.1028], ["Ga", 0.5, 0.5, 0.1028], ["Ga", 0.6667, 0.8333, 0.1028], ["Ga", 0.5, 0.0, 0.1028], ["Ga", 0.6667, 0.3333, 0.1028], ["Ga", 0.8333, 0.6667, 0.1028], ["Ga", 0.8333, 0.1667, 0.1028], ["N", 0.1667, 0.6667, 0.1155], ["N", 0.3333, 1.0, 0.1155], ["N", 0.1667, 0.1667, 0.1155], ["N", 0.3333, 0.5, 0.1155], ["N", 0.5, 0.8333, 0.1155], ["N", 0.5, 0.3333, 0.1155], ["N", 0.6667, 0.6667, 0.1155], ["N", 0.8333, 1.0, 0.1155], ["N", 0.6667, 0.1667, 0.1155], ["N", 0.8333, 0.5, 0.1155], ["N", 0.0, 0.8333, 0.1155], ["N", 1.0, 0.3333, 0.1155], ["Ga", 0.1667, 0.6667, 0.1542], ["Ga", 0.3333, 1.0, 0.1542], ["Ga", 0.1667, 0.1667, 0.1542], ["Ga", 0.3333, 0.5, 0.1542], ["Ga", 0.5, 0.8333, 0.1542], ["Ga", 0.5, 0.3333, 0.1542], ["Ga", 0.6667, 0.6667, 0.1542], ["Ga", 0.8333, 1.0, 0.1542], ["Ga", 0.6667, 0.1667, 0.1542], ["Ga", 0.8333, 0.5, 0.1542], ["Ga", 0.0, 0.8333, 0.1542], ["Ga", 1.0, 0.3333, 0.1542], ["N", 0.0, 0.5, 0.1669], ["N", 0.1667, 0.8333, 0.1669], ["N", 0.0, 0.0, 0.1669], ["N", 0.1667, 0.3333, 0.1669], ["N", 0.3333, 0.6667, 0.1669], ["N", 0.3333, 0.1667, 0.1669], ["N", 0.5, 0.5, 0.1669], ["N", 0.6667, 0.8333, 0.1669], ["N", 0.5, 0.0, 0.1669], ["N", 0.6667, 0.3333, 0.1669], ["N", 0.8333, 0.6667, 0.1669], ["N", 0.8333, 0.1667, 0.1669], ["Ga", 0.0, 0.5, 0.2056], ["Ga", 0.1667, 0.8333, 0.2056], ["Ga", 0.0, 0.0, 0.2056], ["Ga", 0.1667, 0.3333, 0.2056], ["Ga", 0.3333, 0.6667, 0.2056], ["Ga", 0.3333, 0.1667, 0.2056], ["Ga", 0.5, 0.5, 0.2056], ["Ga", 0.6667, 0.8333, 0.2056], ["Ga", 0.5, 0.0, 0.2056], ["Ga", 0.6667, 0.3333, 0.2056], ["Ga", 0.8333, 0.6667, 0.2056], ["Ga", 0.8333, 0.1667, 0.2056], ["N", 0.1667, 0.6667, 0.2183], ["N", 0.3333, 1.0, 0.2183], ["N", 0.1667, 0.1667, 0.2183], ["N", 0.3333, 0.5, 0.2183], ["N", 0.5, 0.8333, 0.2183], ["N", 0.5, 0.3333, 0.2183], ["N", 0.6667, 0.6667, 0.2183], ["N", 0.8333, 1.0, 0.2183], ["N", 0.6667, 0.1667, 0.2183], ["N", 0.8333, 0.5, 0.2183], ["N", 0.0, 0.8333, 0.2183], ["N", 1.0, 0.3333, 0.2183], ["H", 0.3333, 1.0, 0.2385], ["H", 0.1667, 0.1667, 0.2385], ["H", 0.3333, 0.5, 0.2385], ["H", 0.5, 0.8333, 0.2385], ["H", 0.6667, 0.6667, 0.2385], ["H", 0.6667, 0.1667, 0.2385], ["H", 0.8333, 0.5, 0.2385], ["H", 0.0, 0.8333, 0.2385], ["H", 1.0, 0.3333, 0.2385], ["O", 0.6064, 0.528, 0.8126], ["Mg", 0.4997, 0.8385, 0.9469], ["O", 0.7664, 0.0954, 0.6319], ["Ca", 0.3132, 0.0755, 0.7241], ["Ca", 0.3155, 0.6766, 0.7302], ["O", 0.3334, 0.6592, 0.9624], ["Mg", 0.1857, 0.8614, 0.8968], ["O", 0.0895, 0.5307, 0.7426], ["O", 0.6923, 0.5042, 0.7546], ["O", 0.1515, 0.5124, 0.9111], ["Mg", 0.6493, 0.6584, 0.9463], ["Ca", 0.9373, 0.3029, 0.6135], ["O", 0.8389, 0.6642, 0.5935], ["O", 0.3415, 0.171, 0.5914], ["Mg", 0.4592, 0.1595, 0.8464], ["Ca", 0.4969, 0.7187, 0.6729], ["Mg", 0.3279, 0.004, 0.947], ["O", 0.7099, 0.4605, 0.643], ["Mg", 0.733, 0.6226, 0.7839], ["O", 0.8059, 0.1488, 0.9635], ["Mg", 0.6355, 0.009, 0.796], ["O", 0.7975, 0.4204, 0.8569], ["O", 0.1739, 0.3328, 0.9622], ["Mg", 0.4791, 0.0063, 0.8998], ["Mg", 0.3447, 0.4934, 0.9457], ["Mg", 0.8037, 0.4872, 0.9465], ["Ca", 0.1692, 0.199, 0.8265], ["O", 0.2675, 0.4113, 0.8118], ["Mg", 0.124, 0.0086, 0.662], ["O", 0.9009, 0.5767, 0.6935], ["Mg", 0.0083, 0.8319, 0.605], ["Mg", 0.4468, 0.1403, 0.7914], ["Mg", 0.8437, 0.4993, 0.6121], ["O", 0.0007, 0.5076, 0.5906], ["Mg", 0.3361, 0.0096, 0.6079], ["Ca", 0.6356, 0.8123, 0.8896], ["O", 0.7975, 0.0102, 0.8666], ["Ca", 0.9924, 0.8355, 0.9424], ["O", 0.0313, 0.1185, 0.652], ["O", 0.3536, 0.8992, 0.7174], ["O", 0.3536, 0.6761, 0.593], ["Ca", 0.8362, 0.0992, 0.6724], ["Mg", 0.3945, 0.2295, 0.6709], ["O", 0.6342, 0.9516, 0.7603], ["Ca", 0.9836, 0.3296, 0.9437], ["O", 0.3502, 0.3479, 0.6472], ["O", 0.4873, 0.9941, 0.9642], ["Mg", 0.8081, 0.6739, 0.8958], ["O", 0.1759, 0.8416, 0.5926], ["O", 0.6585, 0.7323, 0.643], ["O", 0.4909, 0.007, 0.5919], ["O", 0.7715, 0.2983, 0.7313], ["O", 0.5071, 0.3326, 0.8689], ["O", 0.0387, 0.2397, 0.753], ["Mg", 0.4935, 0.3207, 0.9456], ["Ca", 0.5963, 0.0491, 0.7246], ["O", 0.6777, 0.4988, 0.9166], ["Mg", 0.6468, 0.1571, 0.9457], ["O", 0.4132, 0.7083, 0.8661], ["Ca", 0.8976, 0.5462, 0.7356], ["Ca", 0.4464, 0.8928, 0.8445], ["O", 0.1721, 0.8305, 0.9636], ["Ca", 0.4386, 0.4034, 0.7814], ["O", 0.9964, 0.7047, 0.9009], ["Ca", 0.9632, 0.5012, 0.8888], ["O", 0.4875, 0.6392, 0.9181], ["O", 0.3302, 0.9808, 0.8695], ["O", 0.5508, 0.8198, 0.8134], ["Ca", 0.351, 0.5061, 0.6166], ["O", 0.6574, 0.3236, 0.9642], ["Ca", 0.1537, 0.3243, 0.8947], ["O", 0.8304, 0.0932, 0.8082], ["O", 0.9839, 0.4826, 0.6416], ["O", 0.5, 0.4891, 0.964], ["O", 0.8123, 0.6546, 0.963], ["O", 0.2959, 0.5578, 0.6934], ["Mg", 0.1763, 0.6715, 0.9462], ["O", 0.9714, 0.3145, 0.6901], ["Ca", 0.8116, 0.6637, 0.6631], ["O", 0.9924, 0.0145, 0.9632], ["O", 0.4942, 0.1668, 0.92], ["Mg", 0.3348, 0.6657, 0.9011], ["Ca", 0.5291, 0.3288, 0.6157], ["Mg", 0.8213, 0.9966, 0.9439], ["Ca", 0.4178, 0.9559, 0.6733], ["Ca", 0.1718, 0.4402, 0.7739], ["O", 0.1538, 0.3401, 0.5945], ["O", 0.3602, 0.7702, 0.6475], ["O", 0.4465, 0.2113, 0.7578], ["O", 0.8298, 0.8461, 0.9127], ["Mg", 0.9533, 0.0192, 0.8891], ["O", 0.6146, 0.1252, 0.8716], ["Mg", 0.5162, 0.4881, 0.8965], ["Ca", 0.8728, 0.0391, 0.7671], ["O", 0.8077, 0.3156, 0.9137], ["O", 0.1786, 0.0055, 0.9201], ["O", 0.6168, 0.9494, 0.6883], ["O", 0.9577, 0.1568, 0.9141], ["O", 0.7027, 0.3372, 0.5921], ["Mg", 0.6713, 0.666, 0.6069], ["Ca", 0.1814, 0.3131, 0.681], ["Mg", 0.6618, 0.4836, 0.8469], ["O", 0.6883, 0.8353, 0.5912], ["O", 0.6619, 0.8284, 0.9629], ["O", 0.3248, 0.0642, 0.6455], ["Ca", 0.7727, 0.8883, 0.8278], ["Ca", 0.3137, 0.1638, 0.8914], ["Ca", 0.0954, 0.5576, 0.6798], ["O", 0.0084, 0.9993, 0.5926], ["O", 0.6642, 0.6391, 0.8682], ["Ca", 0.7707, 0.2102, 0.8393], ["O", 0.4112, 0.5927, 0.7645], ["O", 0.5219, 0.2201, 0.6987], ["O", 0.991, 0.5203, 0.9615], ["Ca", 0.176, 0.6665, 0.6161], ["O", 0.3375, 0.344, 0.917], ["O", 0.3227, 0.8246, 0.9171], ["Ca", 0.4508, 0.5939, 0.8318], ["Ca", 0.8499, 0.9514, 0.6251], ["Mg", 0.5759, 0.765, 0.7756], ["O", 0.9914, 0.8409, 0.643], ["Mg", 0.7743, 0.1291, 0.8964], ["Ca", 0.5467, 0.8821, 0.6156], ["Mg", 0.609, 0.3256, 0.7345], ["O", 0.5137, 0.4996, 0.5926], ["Mg", 0.6479, 0.308, 0.8926], ["Mg", 0.171, 0.1612, 0.9471], ["O", 0.2194, 0.1307, 0.6925], ["Ca", 0.7804, 0.3656, 0.675], ["Mg", 0.9655, 0.3279, 0.7289], ["O", 0.782, 0.8133, 0.7844], ["O", 0.3481, 0.1784, 0.8167], ["Ca", 0.1813, 0.1817, 0.6162], ["O", 0.6306, 0.9815, 0.9186], ["O", 0.1247, 0.1496, 0.8686], ["O", 0.3314, 0.1663, 0.965], ["O", 0.5523, 0.0971, 0.8161]]}, "definitions": "The barrier for holes is the channel's valence edge less the insulator's, and that for electrons is the insulator's conduction edge less the channel's. By our own rule, the glass's valence edge passes over one filled level for every 20 anions, which in oxides usually puts it 0.2 to 0.7 eV under the highest, and with nitrogen can put it further. Its conduction edge passes over up to as many empty levels that are spread over fewer than ten atoms.", "run_times": ["r²SCAN and HSE06 on the channel's crystal (4 atoms): 11 s on 16 vCPUs (Intel Xeon).", "melt, quench and vibrations of the glass with PET-MAD, 6 runs (120 atoms): 2,224 to 3,639 s each on 4 vCPUs (AMD EPYC).", "r²SCAN relaxation of the glass in the DFT code, 6 runs (120 atoms): 100 to 439 s each on 16 vCPUs (AMD EPYC, Intel Xeon).", "levels of the glass in the DFT code, once with HSE06 and twice with dielectric-dependent PBE0, 6 runs (120 atoms): 294 to 620 s each on 16 vCPUs (AMD EPYC).", "melt and quench of the insulator on the channel with PET-MAD, 10 runs (305 atoms): 1,133 to 4,837 s each on 16 vCPUs (AMD EPYC, Intel Xeon).", "r²SCAN relaxation of the stack in the DFT code, 10 runs (395 atoms): 416 to 1,172 s each on 16 vCPUs (AMD EPYC, Intel Xeon)."]}